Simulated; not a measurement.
{"formula": "La2YAu", "space_group": "P4mm", "property": "plasma frequency and Fermi velocity", "method": {"name": "r²SCAN", "program": "The DFT code and BoltzTraP2 26.3.1", "known_error": "In our tests on 28 metals, its plasma frequencies missed the measured ones by 13% in the median and were mostly too high, most of all in the magnets Fe and FeSn, at 1.7 and 2.6 times the measured."}, "notes": ["BoltzTraP2 interpolated the bands from 546 irreducible k-points. The sums over the Fermi surface are at 300 K, without spin–orbit coupling. The plasma frequency is Drude's, unscreened. All electrons are taken to have one mean free path λ, which isn't calculated. Correlations that make electrons heavier are left out.", "These are the figures of the magnetic order that is given, and can change much with that order.", "The remaining notes are on the crystal's structure and ground state.", "r²SCAN can give a metal moments that are too large, or that the real one lacks, and can choose the wrong order."], "values": {"plasma_frequency_eV": 2.96, "rms_fermi_velocity_1e5_m_per_s": 3.4, "resistivity_times_mean_free_path_1e-16_ohm_m2": 20.7, "lowest_plasma_frequency_eV": 1.0, "highest_plasma_frequency_eV": 3.56, "resistivity_times_mean_free_path_along_best_axis_1e-16_ohm_m2": 14.6, "resistivity_times_mean_free_path_along_worst_axis_1e-16_ohm_m2": 130}, "structure": {"cell": {"a": 3.707, "c": 8.953}, "sites": [["La", "1a", 0, 0, 0], ["La", "1b", 0.5, 0.5, 0.3056], ["Y", "1a", 0, 0, 0.5973], ["Au", "1b", 0.5, 0.5, 0.7703]], "relaxed_in": "r²SCAN", "starting_structure": "a calculated one from the Alexandria database"}, "ground_state": {"method": "r²SCAN", "program": "dft", "energy_above_hull_meV_per_atom": 56, "magnetic_order": "antiferromagnetic"}, "notes_on_the_results": {"notes": ["The plasma frequency is 3.56 eV in the ab plane and 1.00 along c, with a root mean square of 2.96. On their own k-mesh, these sums have 0.89 states per eV and atom at the Fermi level.", "The resistivity times λ is 14.6 × 10⁻¹⁶ Ω m² in the ab plane and 130 along c, with a harmonic mean of 20.7."]}, "run_times": {"this_property": ["r²SCAN single point with band energies, 7 runs (8 atoms, 900 k-points, spin-polarised): from 42 s (bands at 45 k-points) to 1.9 min (bands at 546 k-points) on 16 vCPUs (AMD EPYC), summing to 8.8 min.", "BoltzTraP2, band interpolation and Boltzmann transport, 4 runs (8 atoms, 16 bands): from 5 s (45 irreducible k-points) to 6 s (546 irreducible k-points) on 4 vCPUs (AMD EPYC), summing to 21 s.", "Together these used 2.4 vCPU-hours."]}}